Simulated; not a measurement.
{"formula": "Li4SrSb2", "space_group": "R-3m", "property": "relaxed structure and formation energy", "method": {"name": "r²SCAN", "program": "dft", "known_error": "On compounds other than oxides and halides in our tests, it missed measured formation enthalpies by 0.06 eV per atom and volumes by 1.6% on average. Its competing phases and elements may have used any of our builds. Put on one zero, their energies agreed within 0.13 meV per atom in nine of ten, but about one magnetic run in fifty ended in another state."}, "notes": ["A learned potential took the relaxation's first steps, and DFT finished it. No distortion of lower symmetry was looked for, except any that an order of spins or orbitals brings, so the crystal may be unstable against one.", "The values with spin–orbit coupling rest on a further run, with no atom moved. All the others leave it out.", "The hull is built from a list of measured and predicted phases of these elements, in the same method. Most of those were relaxed by a learned potential and then loosely by DFT, which in a few left the potential's cell as it was.", "A label such as Li1 counts that element's sites, in the structure's order.", "The formation energy is relative to bcc Li, fcc Sr (ferromagnetic in r²SCAN, unlike the real metal; the moments lower that metal by about 8 meV per Sr atom) and rhombohedral Sb.", "Our list of phases has no other structure of this formula, so none was compared.", "With spin–orbit coupling a gap in r²SCAN is usually too narrow, so it needn't be nearer the real one than the gap without."], "caution": "Some of these results are doubtful; see the notes after them.", "values": {"formation_energy_eV_per_atom": -0.918, "energy_above_hull_meV_per_atom": 0, "cohesive_energy_eV_per_atom": 2.8, "band_gap_eV": 1.05, "gap_is_direct": false, "least_direct_gap_eV": 1.95, "density_g_per_cm3": 3.66, "volume_Å3_per_atom": 23.26, "magnetic_order": "none", "formation_energy_with_spin_orbit_eV_per_atom": -0.918, "band_gap_with_spin_orbit_eV": 0.86, "least_direct_gap_with_spin_orbit_eV": 1.75, "dimensions_of_bonding": 3, "is_polar": false, "nearest_neighbours_Å": {"Li–Sb": 2.73, "Li–Sr": 3.46}, "neighbours": {"Li1": "4 Sb (1 at 2.83 and 3 at 3.01 Å), 6 Li (3 at 2.92 and 3 at 3.13 Å) and 1 Sr at 3.46 Å", "Li2": "3 Sb at 2.73 Å, 3 Li at 2.92 Å and 3 Sr at 3.64 Å", "Sr": "8 Li (2 at 3.46 and 6 at 3.64 Å) and 6 Sb at 3.48 Å", "Sb": "7 Li (3 at 2.73, 1 at 2.83 and 3 at 3.01 Å) and 3 Sr at 3.48 Å"}, "lowest_mixture_of_other_formulas": [{"formula": "Li3Sb", "space_group": "P6_3/mmc", "share_of_atoms": 0.571, "formation_energy_eV_per_atom": -0.742, "structure_is_from": "the Materials Project"}, {"formula": "LiSrSb", "space_group": "Pnma", "share_of_atoms": 0.429, "formation_energy_eV_per_atom": -1.139, "structure_is_from": "the Materials Project"}], "energy_above_that_mixture_meV_per_atom": -6}, "structure": {"cell": {"a": 4.714, "c": 25.383}, "sites": [["Li", "6c", 0, 0, 0.1364], ["Li", "6c", 0, 0, 0.4284], ["Sr", "3a", 0, 0, 0], ["Sb", "6c", 0, 0, 0.2479]], "relaxed_in": "r²SCAN", "before_relaxation": {"source": "a calculated one, made by putting other elements into a structure from the Materials Project or the Crystallography Open Database and relaxing it with the learned potential PET-OMat", "space_group": "R-3m", "cell": {"a": 4.727, "c": 25.401}, "sites": [["Li", "6c", 0, 0, 0.1364], ["Li", "6c", 0, 0, 0.4299], ["Sr", "3a", 0, 0, 0], ["Sb", "6c", 0, 0, 0.2478]]}}, "notes_on_the_results": {"notes": ["The relaxed crystal is itself among the listed phases, one built by analogy with a form of Li₄SrP₂.", "No moments survive from a start with parallel spins.", "The band gap is indirect, from Γ to the zone-boundary point k = (0, 0.5, 1). The least direct gap lies at Γ. Here k is in the reciprocal axes of the conventional cell.", "Without spin–orbit coupling, a narrow gap in r²SCAN of a compound of Sb, Te, Hg or Tl can be too wide as well as too narrow."]}, "run_times": {"relaxation_and_ground_state": ["The learned potential PET-MAD, first guess at the structure, which DFT may not use (7 atoms): 9 s on 4 vCPUs (Intel Xeon).", "r²SCAN single point, 3 runs (7 atoms): from 5 s (49 k-points) to 10 s (64 k-points, spin-polarised) on 4 vCPUs (Intel Xeon), summing to 24 s.", "r²SCAN relaxation (7 atoms, 64 k-points, 4 steps): 9 s on 4 vCPUs (Intel Xeon).", "r²SCAN single point with band energies, 2 runs (7 atoms, 64 k-points): 4 s (bands at 9 k-points) and 11 s (bands at 48 k-points) on 4 vCPUs (Intel Xeon).", "r²SCAN+SOC single point with band energies (7 atoms, 49 k-points, bands at 10 k-points): 16 s on 4 vCPUs (Intel Xeon).", "r²SCAN+SOC single point with band energies (7 atoms, 49 k-points, with a search for the band edges over many further k-points): 13 s on 16 vCPUs (Intel Xeon).", "Together these used 8.3 vCPU-minutes."]}}